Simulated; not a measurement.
{"formula": "LiBa3IrO6", "space_group": "C2/c", "property": "magnetic ground state among collinear orders", "method": {"name": "r²SCAN", "program": "The DFT code, and the DFT code for spin–orbit coupling, in r²SCAN's locally collinear form", "known_error": "On insulators without a U in our tests, it told rightly whether a magnet has a net moment or is an antiferromagnet in 124 of 135, missed measured ordered moments by 0.4 μB on average, and gave an order to 9 of 22 that really have none. Its competing phases and elements may have used any of our builds. Put on one zero, their energies agreed within 0.13 meV per atom in nine of ten, but about one magnetic run in fifty ended in another state."}, "notes": ["The moments are spins alone, and a site's is that within a sphere whose radius is about 0.4 of its atom's shortest bond. That holds only a third to three quarters of a 4d or 5d ion's spin.", "A label such as O2 counts that element's sites, in the structure's order.", "The values with spin–orbit coupling rest on a further run, with no atom moved and the spins started along c. All the others leave it out.", "The magnetic orders were compared without spin–orbit coupling, which is strong on Ir, and can change which is lowest."], "caution": "Some of these results are doubtful; see the notes after them.", "values": {"magnetic_order": "antiferromagnetic", "kind_of_order_is_decided_in_this_method": false, "net_moment_μB_per_formula_unit": 0.0, "site_moments_μB": {"Ir": [0.8, -0.8], "O2": [0.06, -0.06], "O3": [0.05, -0.05], "O1": [0.2, -0.2]}, "with_spin_orbit": {"sizes_of_spin_moments_μB": {"Ir": 0.73, "O": {"from": 0.05, "to": 0.18}}}, "without_it_on_the_same_k_points": {"sizes_of_spin_moments_μB": {"Ir": 0.81, "O": {"from": 0.05, "to": 0.2}}}, "list_of_orders_from_another_structure_or_filling": [{"order": "parallel spins", "energy_meV_per_magnetic_atom": 0}, {"order": "the ground state's order (spins opposed in all of the Ir–Ir pairs at 5.73 Å, 1/3 at 6.16 Å and 2/3 at 7.00 Å)", "energy_meV_per_magnetic_atom": 8.9}, {"order": "spins opposed in none of the Ir–Ir pairs at 5.73 Å, 2/3 at 6.16 Å and 2/3 at 7.00 Å", "energy_meV_per_magnetic_atom": 10.2}, {"order": "spins opposed in half of the Ir–Ir pairs at 5.73 Å, half at 6.16 Å and 1/3 at 7.00 Å", "energy_meV_per_magnetic_atom": 11.0}]}, "structure": {"cell": {"a": 9.511, "b": 10.145, "c": 7.099, "beta": 93.5}, "sites": [["Li", "4e", 0, 0.7359, 0.25], ["Ba", "4e", 0, 0.3941, 0.25], ["Ba", "8f", 0.1834, 0.0721, 0.3971], ["Ir", "4c", 0.25, 0.25, 0], ["O", "8f", 0.0788, 0.1591, 0.0552], ["O", "8f", 0.1312, 0.4051, 0.9096], ["O", "8f", 0.2205, 0.1845, 0.7305]], "relaxed_in": "r²SCAN", "starting_structure": "a calculated one from the Open Quantum Materials Database"}, "ground_state": {"method": "r²SCAN", "program": "The DFT code, and the DFT code for spin–orbit coupling, in r²SCAN's locally collinear form", "energy_above_hull_meV_per_atom": 0}, "notes_on_the_results": {"notes": ["The lowest orders lie so close that the rougher and the final runs rank them differently, so the kind of order isn't decided.", "By their coarse meshes of k-points, the list's energies can be several meV off.", "The runs in the list of orders had another structure, spin state or filling of the orbitals than the ground state, so their energies don't measure the coupling of its spins.", "The crystal's relaxation began in space group R-3c with 22 atoms in the primitive cell, and didn't keep that symmetry.", "Spins are opposed in all of the Ir–Ir pairs at 5.76 Å and in all at 6.10 Å. The spins form alternating (100) layers, 4.7 Å apart.", "This is the lowest state found from nine collinear starts. The list's distances and energies, per Ir, are from rougher runs with fewer k-points, on the structure to which parallel spins first relaxed. With the two compared states relaxed and with the full k-points, this state lies 1.4 meV per Ir below parallel spins. The list leaves out further states, from +34 up. In the list, the states at 0 and +10.2 are metals.", "This order ends lower than in the list, after a relaxation that strains the crystal by up to 1.7% and shifts atoms by up to 0.14 Å.", "Parallel spins gain 56 meV per Ir on leaving the crystal's symmetry, under which the electrons share a degenerate level's orbitals equally. That comes from filling some of those orbitals rather than others, together with the distortion, and mostly from the filling if the atoms hardly move. The comparison of the orders allows for it.", "Without a U, the gap in r²SCAN of a compound with moments on an open d shell can be several times too narrow.", "By the formula's charges, its Ir has four 5d electrons, and in an octahedron spin–orbit coupling usually leaves such an ion with no moment (J = 0). So the real crystal may well have no moments on Ir, and no order of them. In our tests K₂OsBr₆ and Ba₂YIrO₆ kept their moments even with the coupling, though both are really non-magnetic (Warzanowski et al., doi:10.1103/PhysRevB.108.125120, 2023; and Hammerath et al., arXiv:1707.06027, 2017).", "The two runs' gaps are 0.54 eV with the coupling and 0.45 eV without it, and the gap that is given adds that change to the ground state's own. With the coupling, single spins ended up to 41° from their starting order and axis, so its changes include that.", "With spin–orbit coupling, Ir's spin density can point many ways within each atom, and r²SCAN has no unique form for that. The run with it takes the locally collinear form, which follows the spin's direction at each point. The gap and Ir's spin can depend strongly on that choice, and on the code. The projected form, which is the DFT code's default and takes only the spin along one axis, tends to give narrower gaps, and the multicollinear form wider ones. None is known to be the most accurate.", "The integral of the spin density's size, whatever its direction, is 1.86 μB per formula unit with the coupling and 2.04 without it."]}}